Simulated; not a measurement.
{"formula": "Na3Np2TaN6", "space_group": "C2/m", "property": "magnetic ordering temperature, exchange couplings and magnons", "method": {"name": "r²SCAN linear response, with a classical Monte Carlo", "program": "The DFT code and UppASD 6.0.2", "known_error": "Our tests had too few crystals with such spins to give its error."}, "notes": ["These values belong to the calculated collinear order, which may well not be the real one, and another order would have others.", "The spins are turned slightly, with all the electrons free to relax, and the energy is mapped on E = −Σ J e·e over pairs of unit vectors, so a positive J favours parallel spins.", "The response is on a k-mesh of 56 points, with 492 empty bands and a smearing of 0.05 eV.", "The Curie–Weiss temperature is much rougher than an ordering temperature, and can have the wrong sign where couplings compete.", "With the same couplings, quantum spins S would have mean-field and Curie–Weiss temperatures (S + 1)/S times as large as these classical ones.", "An element's sites are numbered as they come in the structure.", "The remaining notes are on the crystal's structure and ground state.", "A partly filled 5f shell has several states in r²SCAN, and a calculation can end in one that is up to 0.1 eV per atom above the lowest, with another gap and another ranking of the magnetic orders.", "The ground state's moments on neptunium are the spins alone, without the orbital moments that spin–orbit coupling brings. The real moments on neptunium, and their order, may be quite different, or they may vanish.", "r²SCAN puts the filled 5f levels of neptunium too high and the empty ones too low, so the real gap may be much wider than r²SCAN's.", "r²SCAN can choose the wrong magnetic order, or give one to a crystal that really has none."], "caution": "Some of these results are doubtful; see the notes after them.", "values": {"curie_temperature_K": null}, "structure": {"cell": {"a": 5.858, "b": 10.004, "c": 5.98, "beta": 109.58}, "sites": [["Na", "2a", 0, 0, 0], ["Na", "4g", 0, 0.3383, 0], ["Np", "4h", 0, 0.1682, 0.5], ["Ta", "2d", 0, 0.5, 0.5], ["N", "4i", 0.2423, 0, 0.6857], ["N", "8j", 0.2185, 0.3389, 0.6902]], "relaxed_in": "r²SCAN", "starting_structure": "a calculated one from the Alexandria database"}, "ground_state": {"method": "r²SCAN", "program": "dft", "energy_above_hull_meV_per_atom": 12, "magnetic_order": "ferromagnetic", "kind_of_order_is_decided_in_this_method": false}, "notes_on_the_results": {"notes": ["Because of the f moments of Np, none of the figures below is given as a value.", "In this calculation it is an insulator, with a gap of 0.21 eV. That is judged on a k-mesh, between whose points so narrow a gap may close. Its spins are Np 2.00 μB, with what they induce around them. The moments on N1 (0.12 μB) and N2 (0.12 μB) count as induced, and not as spins. Spin–orbit coupling is left out, and the functional describes the f moments of Np badly, so what follows may be far from the truth.", "The chief couplings in meV, each with the first atom's number of such neighbours: Np–Np +1.2 to +66.7 (3 at 3.36 Å), +0.9 (1 at 5.80 Å), +0.5 (3 at 5.80 Å), −0.16 (1 at 5.98 Å), −0.07 (1 at 5.98 Å), +3.2 (1 at 6.64 Å), +2.7 (1 at 6.76 Å), +1.5 (1 at 6.76 Å).", "All of one atom's couplings add up to: Np +107 meV. The model fades them out between 7 and 14 Å, and each sum is of the faded ones, though the chief couplings are given whole. Pairs that the crystal's symmetry relates have different couplings in this order, which no Heisenberg model on a rigid lattice would give. One cause may be that the order strains the cell, so that the pairs' lengths differ from those listed by up to 0.05 Å. The couplings are therefore averaged for all but the magnons, and then add up to: Np +107 meV.", "In the model this order is stable against every small turn, so no spiral, canting or other order lies lower.", "In a classical Monte Carlo (UppASD) it orders at 161 K, against 414 K in mean field. In one direction its order has next to no stiffness, since its layers or chains are hardly coupled or since couplings cancel, and a lone layer or chain of such spins never quite orders. So the Monte Carlo's figure is only an estimate: the temperature at which the order spreads across the finite sample that was simulated, or across one of its layers. Whether and where the real crystal orders would depend on its anisotropy and on quantum fluctuations, which are left out. The Curie–Weiss temperature is +403 K for these classical spins.", "Magnons, by UppASD's linear spin-wave theory without anisotropy: their band is 218 meV wide, and the stiffness D of ħω = Dq² is 41 meV Å², the geometric mean of three principal values that run from 0.95 to 330. That is an exchange stiffness A of 0.40 pJ/m.", "The remaining notes are on the crystal's structure and ground state.", "The magnetic order is undecided, since an order that lay near or below parallel spins in rougher runs has no final run on this structure.", "A distortion to a lower symmetry strains the crystal by up to 0.7% and shifts atoms by up to 0.08 Å, which is averaged out in the structure that is given."]}, "run_times": {"this_property": ["r²SCAN single point (48 atoms, 24 k-points, spin-polarised, light settings): 14 min on 16 vCPUs (Intel Xeon).", "r²SCAN single point with exchange couplings (48 atoms, 56 k-points, spin-polarised): 1.7 h on 32 vCPUs (Intel Xeon).", "UppASD, classical Heisenberg Monte Carlo temperature scan with the model's ground state and spin waves (8 spins and 558 couplings per cell, supercells of some thousands of spins): 65 s on 16 vCPUs (AMD EPYC).", "Together these used 60 vCPU-hours."]}}